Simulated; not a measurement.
{"formula": "Tl2SnTeO6", "space_group": "P-31c", "property": "one free layer's structure and bands, and the energy to peel it off the crystal", "method": {"name": "r²SCAN+rVV10, with HSE06 for the gap that is marked so", "program": "dft", "known_error": "In our tests its exfoliation energies lay within the wide scatter of measurements for three crystals and 35% under the one measurement for a fourth, the gaps of 11 monolayers were on average a fifth narrower than tunnelling spectra give on a substrate (which itself narrows them), and the ionisation energies of three dichalcogenides were within 0.15 eV of the usual values on a substrate, so that with the narrow gaps their affinities came out 0.4 to 0.6 eV too large, while wide-gap BN's ionisation energy was 1.5 eV too small. Those tests were all without HSE06."}, "notes": ["The layer's other figures leave out spin–orbit coupling.", "The layer was relaxed with about 14 Å of vacuum between its images, keeping its symmetry, and wasn't tested for distortions or unstable vibrations. Its cell is converged to about 0.3% by its stress, with any steps made between relaxations in fixed cells.", "The space group and the ground state are the bulk crystal's, as are the sizes of the errors in the later notes, though their warnings about the method hold for the layer too.", "The remaining notes are on the crystal's structure and ground state.", "The gap in r²SCAN+rVV10 is typically 20 to 30% too narrow, by our tests."], "caution": "Some of these results are doubtful; see the notes after them.", "structure": {"free_layer": {"layer_group_in_its_standard_setting": "p312", "cell": {"a": 5.331, "b": 5.331, "gamma": 120.0}, "columns": ["element", "x", "y", "height_Å"], "atoms": [["Tl", 0.6667, 0.3333, -2.617], ["Tl", 0.6667, 0.3333, 2.617], ["Sn", 0.3333, 0.6667, 0.0], ["Te", 0.0, 0.0, 0.0], ["O", 0.0352, 0.7199, -1.102], ["O", 0.2801, 0.3153, -1.102], ["O", 0.6847, 0.9648, -1.102], ["O", 0.0352, 0.3153, 1.102], ["O", 0.2801, 0.9648, 1.102], ["O", 0.6847, 0.7199, 1.102]], "relaxed_in": "r²SCAN+rVV10"}, "bulk_crystal": {"cell": {"a": 5.352, "c": 13.875}, "sites": [["Tl", "4f", "1/3", "2/3", 0.5618], ["Sn", "2c", "1/3", "2/3", 0.25], ["Te", "2a", 0, 0, 0.25], ["O", "12i", 0.0371, 0.3152, 0.1705]], "relaxed_in": "r²SCAN+rVV10", "starting_structure": "a guess, made by putting other elements into another crystal's structure, and relaxing or resizing it with learned potentials"}}, "values": {"exfoliation_energy_meV_per_Å2": 17.4, "exfoliation_energy_meV_per_atom": 43, "layer_band_gap_eV": 3.37, "layer_gap_is_direct": false, "layer_least_direct_gap_eV": 3.65, "layer_valence_top_at": "K", "layer_conduction_bottom_at": "Γ", "layer_band_gap_hse06_eV": 4.02, "layer_band_gap_with_spin_orbit_eV": 3.31, "layer_ionisation_energy_eV": 5.94, "layer_electron_affinity_eV": 2.57, "layer_magnetic_order": "none", "layer_thickness_between_outermost_nuclei_Å": 5.23, "layer_strain_when_freed_percent": -0.4, "layer_spacing_in_the_crystal_Å": 6.94, "shortest_contact_between_layers_Å": 3.53}, "ground_state": {"method": "r²SCAN+rVV10", "program": "dft", "energy_above_hull_meV_per_atom": 0, "magnetic_order": "none"}, "notes_on_the_results": {"notes": ["Where the edges lie is less sure than the gap, since other valleys may come close.", "In HSE06, by the DFT code, at the same positions and without spin–orbit coupling, the layer's gap is 4.02 eV, indirect by 0.29 eV. The crystal's gap in HSE06 is 2.98 eV.", "In the DFT code's r²SCAN+rVV10, the layer's gap is 3.31 eV with spin–orbit coupling and 3.37 eV without.", "The shortest contact between the crystal's layers is Tl–Tl, which may be partly a chemical bond, unlike those in the van der Waals crystals of our tests."]}, "run_times": {"this_property": ["r²SCAN+rVV10 single point, 6 runs: from 9 s (10 atoms, 25 k-points, cell with vacuum) to 49 s (20 atoms, 50 k-points) on 4 vCPUs (Intel Xeon), summing to 1.9 min.", "r²SCAN+rVV10 single point (20 atoms, 50 k-points): 17 s on 16 vCPUs (Intel Xeon).", "r²SCAN+rVV10 relaxation in a fixed cell, 3 runs (10 atoms, 25 k-points, cell with vacuum): from 16 s (4 steps) to 27 s (5 steps) on 4 vCPUs (Intel Xeon), summing to 66 s.", "r²SCAN+rVV10 single point with band energies, 2 runs (10 atoms, 25 k-points, bands at 39 k-points, cell with vacuum): 14 to 16 s each on 16 vCPUs (Intel Xeon).", "r²SCAN+rVV10 single point with band energies, 2 runs (10 atoms, 25 k-points, cell with vacuum): 18 s (bands at 13 k-points) and 21 s (bands at 12 k-points) on 4 vCPUs (Intel Xeon).", "HSE06 single point with band energies, 2 runs: 22 s (10 atoms, 16 k-points, bands at 1 k-point, cell with vacuum) and 58 s (20 atoms, 48 k-points, bands at 3 k-points) on 16 vCPUs (Intel Xeon).", "r²SCAN+rVV10+SOC single point with band energies (10 atoms, 16 k-points, bands at 11 k-points, cell with vacuum): 20 s on 16 vCPUs (Intel Xeon).", "Together these used 54 vCPU-minutes."]}}